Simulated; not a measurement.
{"film": "amorphous In–Ga–Zn oxide (In:Ga:Zn = 1:3:6)", "defect": "an oxygen vacancy", "method": "Plane-wave PAW DFT in VASP 6.6.1, with the potentials In_d, Ga_d_GW, Zn, O and H, at 450 eV, in a periodic amorphous cell of about 72 metal atoms, made self-consistent at the one k-point (¼, ¼, ¼). Each run begins with a rough one in PBEsol, which in a charged cell gives a BRMIX warning, as it starts from neutral atoms. Every run is a single point at a structure that r²SCAN relaxed in our DFT code, in a cell that a learned potential had quenched. A defect's structure is a minimum from a search about one site. It needn't be the lowest there, nor its charge the stable one. The cell has one defect for about 100 O, and a uniform background cancels any charge. Its O are matched to the perfect film's by the least movement, which also names any vacant site, and a distance from the defect is from the nearest of that site and its H. The O K edge is the absorption of X-rays by one O's 1s electron, in the dipole approximation, as the mean of three polarisations. The cell is made self-consistent, without spin, with a whole 1s electron or half of one taken from that O and from the cell, in the meta-GGA r²SCAN or LAK. With that density held, the empty levels are found at four special k-points. A line's energy is its level, plus the cost in total energy of the whole hole in the same functional, plus one constant for each method, which puts crystalline ZnO's highest peak at 537.6 eV, the median of seven published spectra, which span 1.1 eV. Lines are Gaussians, 1 eV wide at half height, and there are no vibrations or excitations of a second electron. Everything is for 528 to 548 eV. The edge is where the cross-section first reaches 0.25 Mb, the mean energy is weighted by it, and a peak is a maximum that stands out by 3% of the highest. An initial-state shift is the depth of r²SCAN's 1s level with no hole, less the mean in the perfect cell. For that, the levels of the half of the atoms that lie furthest from the defect are aligned with the perfect cell's. The O is the hydroxyl's, or at a vacancy the one within 4 Å whose level the vacancy changes most, up or down. It's compared with the O at the same site of the perfect film. A film's spectrum would be the mean over all its O. The initial-state shifts aren't corrected for the charged defect's periodic images or background. In, Ga and Zn count as bonded to O within 2.65, 2.35 and 2.5 Å, and to H within 2.45, 2.2 and 2.25, and H to O within 1.3.", "film's_making": "The film is modelled by 8 cubic, periodic and stoichiometric cells of 154 atoms, with no surface and no hydrogen of their own. A learned potential cooled each from a melt, at 10 K/ps from 1,900 to 700 K, at no pressure. r²SCAN relaxed the cells to zero pressure, though a cube keeps a shear stress of about 1 GPa, and aged them: it put a vacancy (neutral, and +2) or a proton at each O, or a hydride beside each metal atom, relaxed, undid that and relaxed again, and kept any form that was over 0.04 eV lower with no O–O or metal–metal bond. A wider search can still find lower ones. A sputtered or ALD film isn't made so, and its structure may differ.", "known_errors": "At three sites in r²SCAN with a whole hole, a 3×3×3 mesh in place of the four k-points changed the cross-section by 1% on average, and moved the edge and peaks by at most 0.1 eV, though a faint peak can come or go. No larger cell was tried, and no second code has repeated a spectrum.", "lab_check": "Six measured peaks of crystalline β-Ga₂O₃, In₂O₃ and Mg(OH)₂ were compared with our nearest ones. On the scale that we had fixed beforehand, from the highest peaks of ZnO and MgO, r²SCAN's with a whole hole were 1.0 eV off on average, or 30% of the peaks' spacing, which misses our bar of 15%. That matched different peaks of MgO, so after seeing the spectra we set the scale here on ZnO alone. On it the miss is 0.5 eV (15%) with a whole hole in either functional, which is no fresh test. Half a hole does as well on the oxides, but gives no separate first peak in the hydroxide. The heights weren't checked, and we found no measured spectrum of a film like these or of a defect.", "series": "O K edges: oxygen vacancies in amorphous In–Ga–Zn oxide (In:Ga:Zn = 1:3:6)", "cell": {"name": "cell 7, site 102", "atoms_with_no_defect": "In7 Ga21 Zn42 O84", "side_Å": 12.59, "film's_density_g/cm³": 5.44}, "charge": "+2", "metals_about_the_vacant_site_in_the_perfect_film": "GaZn3", "atoms_within_4_Å_of_the_defect_or_described_below,_by_their_numbers_in_this_cell,_xyz_in_Å": "the vacant site: 0.00 0.00 0.00; O 127: 0.26 -0.61 1.57; O 82: 1.30 1.27 -0.85; Zn 51: 1.78 0.45 0.87; Zn 28: -0.15 0.37 -2.10; Zn 49: -0.79 0.98 1.73; Ga 24: -0.08 -2.27 0.93; O 78: -0.89 2.56 0.65; O 72: 1.17 -2.62 -0.33; O 137: -1.30 -1.25 -2.32; O 124: -1.77 -2.61 0.32; Zn 40: 0.89 3.07 -0.23; O 132: 3.38 -0.66 0.63; Ga 9: -2.58 -2.03 -1.22; Zn 68: 2.90 -1.82 -0.82; O 136: -1.27 1.90 -2.78; O 107: -2.48 0.68 2.55; Zn 34: -1.63 3.04 -1.22; Zn 57: 2.68 1.28 -2.30; O 120: 1.21 0.70 -3.53; O 88: 2.50 0.92 2.73", "about_this_form": ["A wider search in r²SCAN has since found a lower form at this site and charge."], "O": "atom 82", "is": "the most changed O within 4 Å", "neighbours_(and_how_many_O_each_metal_has)": "Zn at 1.95 Å (4 O), Zn at 1.96 Å (4 O), Zn at 2.01 Å (4 O), Zn at 2.11 Å (4 O)", "from_the_defect_Å": 2.0, "in_the_perfect_film": "Zn at 1.86 Å (4 O), Zn at 1.89 Å (4 O), Zn at 1.89 Å (4 O)", "moved_from_there_Å": 1.07, "initial-state_shift_in_r²SCAN_eV": 0.45, "of_which_the_change_from_the_perfect_film_eV": 1.05, "absorption_in_the_perfect_film": {"cross-section_in_Mb_at_every_0.5_eV_from_528_eV": {"r²SCAN, whole hole": "0.00 0.00 0.00 0.00 0.00 0.02 0.07 0.18 0.35 0.56 0.74 0.77 0.69 0.63 0.65 0.78 0.94 0.98 0.86 0.75 0.75 0.71 0.61 0.51 0.49 0.48 0.42 0.39 0.46 0.48 0.40 0.36 0.38 0.40 0.43 0.45 0.43 0.41 0.38 0.38 0.37", "r²SCAN, half a hole": "0.00 0.00 0.00 0.00 0.02 0.06 0.14 0.24 0.36 0.51 0.65 0.72 0.66 0.62 0.66 0.81 1.02 1.07 0.96 0.96 1.01 0.92 0.74 0.67 0.64 0.54 0.48 0.55 0.63 0.55 0.47 0.47 0.47 0.49 0.52 0.51 0.48 0.46 0.46 0.44 0.39", "LAK, whole hole": "0.00 0.00 0.00 0.00 0.01 0.03 0.09 0.22 0.42 0.62 0.74 0.71 0.63 0.60 0.65 0.80 0.92 0.93 0.83 0.73 0.71 0.67 0.58 0.49 0.47 0.46 0.39 0.37 0.44 0.47 0.38 0.36 0.38 0.40 0.43 0.44 0.41 0.39 0.37 0.38 0.36"}, "peaks_in_eV_(and_Mb)": {"r²SCAN, whole hole": "533.3 (0.78), 536.3 (0.99), 542.3 (0.49), 545.5 (0.45)", "r²SCAN, half a hole": "533.5 (0.72), 536.3 (1.08), 537.9 (1.01), 541.9 (0.64), 545.2 (0.52)", "LAK, whole hole": "533.1 (0.75), 536.2 (0.94), 542.3 (0.48), 545.4 (0.44)"}, "edge_eV": {"r²SCAN, whole hole": 531.74, "r²SCAN, half a hole": 531.56, "LAK, whole hole": 531.57}, "mean_energy_eV": {"r²SCAN, whole hole": 538.77, "r²SCAN, half a hole": 539.01, "LAK, whole hole": 538.69}}, "absorption_with_the_defect": {"cross-section_in_Mb_at_every_0.5_eV_from_528_eV": {"r²SCAN, whole hole": "0.00 0.00 0.00 0.00 0.00 0.00 0.02 0.08 0.30 0.76 1.14 1.20 1.05 0.77 0.63 0.65 0.71 0.76 0.80 0.69 0.52 0.48 0.49 0.48 0.49 0.53 0.55 0.56 0.57 0.54 0.51 0.47 0.41 0.40 0.43 0.46 0.41 0.35 0.36 0.36 0.35", "r²SCAN, half a hole": "0.00 0.00 0.00 0.00 0.00 0.01 0.05 0.15 0.35 0.67 1.02 1.22 1.14 0.90 0.79 0.80 0.84 0.94 0.99 0.80 0.66 0.62 0.56 0.54 0.59 0.63 0.66 0.70 0.70 0.70 0.64 0.54 0.48 0.51 0.56 0.52 0.45 0.44 0.43 0.41 0.40", "LAK, whole hole": "0.00 0.00 0.00 0.00 0.00 0.01 0.03 0.14 0.49 0.94 1.08 1.06 0.91 0.66 0.61 0.66 0.71 0.75 0.76 0.62 0.49 0.46 0.46 0.46 0.48 0.52 0.54 0.55 0.55 0.52 0.50 0.45 0.39 0.39 0.43 0.45 0.40 0.35 0.35 0.35 0.34"}, "peaks_in_eV_(and_Mb)": {"r²SCAN, whole hole": "533.3 (1.21), 536.9 (0.80), 541.9 (0.57), 545.4 (0.46)", "r²SCAN, half a hole": "533.6 (1.23), 536.8 (1.00), 541.7 (0.71), 545.1 (0.56)", "LAK, whole hole": "533.0 (1.08), 536.8 (0.77), 541.8 (0.56), 545.3 (0.45)"}, "edge_eV": {"r²SCAN, whole hole": 531.93, "r²SCAN, half a hole": 531.79, "LAK, whole hole": 531.7}, "mean_energy_eV": {"r²SCAN, whole hole": 538.61, "r²SCAN, half a hole": 538.8, "LAK, whole hole": 538.53}}, "change_from_the_perfect_film_eV": {"edge": {"r²SCAN, whole hole": 0.19, "r²SCAN, half a hole": 0.24, "LAK, whole hole": 0.12}, "mean energy": {"r²SCAN, whole hole": -0.16, "r²SCAN, half a hole": -0.22, "LAK, whole hole": -0.16}}, "run_times": ["r²SCAN ground state, with core levels and field gradients, in VASP, 2 runs (153 to 154 atoms): 504 to 616 s each on 16 vCPUs (AMD EPYC).", "r²SCAN single point with a core hole, and its absorption at that density, in VASP, 2 runs (153 to 154 atoms): 1,356 to 2,597 s each on 16 vCPUs (AMD EPYC).", "r²SCAN single point with half a core hole, and its absorption at that density, in VASP, 2 runs (153 to 154 atoms): 1,616 to 1,618 s each on 16 vCPUs (AMD EPYC, Intel Xeon).", "LAK single point with a core hole, and its absorption at that density, in VASP, 2 runs (153 to 154 atoms): 1,831 to 3,453 s each on 16 vCPUs (AMD EPYC, Intel Xeon).", "LAK ground state, with core levels and field gradients, in VASP, 2 runs (153 to 154 atoms): 402 to 756 s each on 16 vCPUs (AMD EPYC)."]}